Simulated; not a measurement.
{"formula": "HfZrTiNi2Pd2As4", "space_group": "Pm", "property": "band gap", "method": {"name": "HSE06, without phonons or spin–orbit coupling, but for the values that name the coupling", "program": "dft", "known_error": "In our tests HSE06 closed several narrow gaps, of up to 0.3 eV, and an optical one of 0.75 eV. A zero can also be false where the real crystal has a lower symmetry."}, "structure": {"cell": {"a": 6.384, "b": 3.791, "c": 7.477, "beta": 91.56}, "sites": [["Hf", "1a", 0, 0, 0], ["Zr", "1b", 0.0717, 0.5, 0.3711], ["Ti", "1b", 0.571, 0.5, 0.5026], ["Ni", "1a", 0.3933, 0, 0.2447], ["Ni", "1b", 0.6798, 0.5, 0.1279], ["Pd", "1a", 0.8865, 0, 0.6267], ["Pd", "1b", 0.1733, 0.5, 0.7543], ["As", "1a", 0.3118, 0, 0.5569], ["As", "1a", 0.763, 0, 0.3021], ["As", "1b", 0.3076, 0.5, 0.0703], ["As", "1b", 0.7412, 0.5, 0.8186]], "relaxed_in": "r²SCAN", "starting_structure": "a calculated one from the Open Quantum Materials Database"}, "values": {"band_gap_eV": 0.0, "band_gap_with_spin_orbit_eV": 0.0}, "ground_state": {"method": "r²SCAN", "program": "dft", "energy_above_hull_meV_per_atom": 20, "band_gap_eV": 0.0, "band_gap_with_spin_orbit_eV": 0.0, "magnetic_order": "none"}, "notes_on_the_results": {"notes": ["The valence and conduction bands overlap, by at least 0.51 eV.", "When HSE06 is made self-consistent with spin–orbit coupling, any gap is still under 0.05 eV."]}, "run_times": {"this_property": ["HSE06 single point with band energies (11 atoms, 105 k-points, bands at 11 k-points): 54 s on 16 vCPUs (AMD EPYC).", "HSE06+SOC single point with band energies (11 atoms, 105 k-points, bands at 2 k-points): 3.9 min on 32 vCPUs (AMD EPYC).", "Together these used 2.3 vCPU-hours."]}}